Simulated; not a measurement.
{"formula": "Fe2VO4", "space_group": "C2/m", "property": "Bader charges", "method": {"name": "r²SCAN+U (U = 2.5 eV on Fe and 1 eV on V), with Bader's analysis of the density", "program": "our DFT code", "known_error": "In our tests on over 100 crystals, our DFT code's and VASP's mean charges of an element differed by 0.01 e in the median, and by about 0.3 e at most, in perchlorates, where our DFT code's match a calculation with all the electrons."}, "notes": ["Sites are numbered by element in the order of the structure's list, and are given only where an element's atoms differ by 0.05 e or more.", "A Bader charge is not an oxidation state: in a salt it's usually smaller, and in an alloy it also counts how the atoms share the space.", "Our own script averages the atoms' charges, and gives any maximum of the density on a bond between two like atoms of a non-metal or metalloid to those atoms.", "The remaining notes are on the crystal's structure and ground state.", "In our tests on oxides, the gap in r²SCAN with a U missed measured ones by 0.5 eV on average, and was about as often too wide as too narrow.", "r²SCAN+U can choose the wrong magnetic order, or give one to a crystal that really has none.", "With a U, an order of the d orbitals can distort a crystal far more than it really does."], "structure": {"cell": {"a": 10.374, "b": 5.963, "c": 5.896, "beta": 124.36}, "sites": [["Fe", "2a", 0, 0, 0], ["Fe", "2c", 0, 0, 0.5], ["Fe", "4i", 0.3829, 0, 0.6314], ["V", "4e", 0.25, 0.25, 0], ["O", "4i", 0.2514, 0, 0.2387], ["O", "4i", 0.252, 0, 0.7732], ["O", "8j", 0.0146, 0.246, 0.7644]], "relaxed_in": "r²SCAN+U (U = 2.5 eV on Fe and 1 eV on V)", "starting_structure": "a calculated one from the Materials Project"}, "values": {"mean_charges_e": {"Fe": 1.63, "V": 1.97, "O": -1.31}, "charges_of_unlike_sites_e": {"Fe1": 1.48, "Fe2": 1.48, "Fe3": 1.78}, "mean_basin_volumes_Å3": {"Fe": 9.3, "V": 7.7, "O": 12.2}}, "ground_state": {"method": "r²SCAN+U", "program": "our DFT code", "energy_above_hull_meV_per_atom": 7, "magnetic_order": "ferrimagnetic"}, "notes_on_the_results": {"notes": ["The remaining notes are on the crystal's structure and ground state.", "The crystal's structure is within 0.1 Å of space group Imma.", "The crystal's relaxation began in space group Imma with 14 atoms in the primitive cell, and didn't keep that symmetry."]}, "run_times": {"this_property": ["Our DFT code, r²SCAN+U single point with Bader charges (14 atoms, 245 k-points, spin-polarised): 36 s on 16 vCPUs (AMD EPYC)."]}}